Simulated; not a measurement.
{"formula": "Ni3Pt2Al4", "space_group": "C2/m", "property": "Bader charges", "method": {"name": "r²SCAN, with Bader's analysis of the density", "program": "our DFT code", "known_error": "In our tests on over 100 crystals, our DFT code's and VASP's mean charges of an element differed by 0.01 e in the median, and by about 0.3 e at most, in perchlorates, where our DFT code's match a calculation with all the electrons."}, "notes": ["Sites are numbered by element in the order of the structure's list, and are given only where an element's atoms differ by 0.05 e or more.", "A Bader charge is not an oxidation state: in a salt it's usually smaller, and in an alloy it also counts how the atoms share the space.", "Our own script averages the atoms' charges, and gives any maximum of the density on a bond between two like atoms of a non-metal or metalloid to those atoms.", "Electrons between the atoms, as in an electride, count as an atom's unless the density has a maximum there.", "The values leave out spin–orbit coupling."], "structure": {"cell": {"a": 7.773, "b": 3.87, "c": 7.83, "beta": 100.87}, "sites": [["Ni", "2a", 0, 0, 0], ["Ni", "4i", 0.3429, 0, 0.4331], ["Pt", "4i", 0.3246, 0, 0.7837], ["Al", "4i", 0.0201, 0, 0.3419], ["Al", "4i", 0.3413, 0, 0.1125]], "relaxed_in": "r²SCAN", "starting_structure": "a calculated one from the Alexandria database"}, "values": {"mean_charges_e": {"Ni": -0.76, "Pt": -2.77, "Al": 1.96}, "charges_of_unlike_sites_e": {"Al1": 1.81, "Al2": 2.11}, "mean_basin_volumes_Å3": {"Ni": 14.3, "Pt": 25.1, "Al": 5.6}}, "ground_state": {"method": "r²SCAN", "program": "our DFT code", "energy_above_hull_meV_per_atom": 69, "magnetic_order": "none"}, "run_times": {"this_property": ["Our DFT code, r²SCAN single point with Bader charges (9 atoms, 784 k-points): 36 s on 16 vCPUs (Intel Xeon)."]}}